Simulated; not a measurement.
{"formula": "Sr2GeSi", "space_group": "Amm2", "property": "optical response and colour of a metal", "method": {"name": "r²SCAN", "program": "dft", "known_error": "In our tests on 21 metals, its reflectance near 633 nm missed the measured one by 4 percentage points in the median, but by 19 to 28 in copper, TiN and AuAl₂, and in an earlier test by 38 in VN."}, "notes": ["The spectrum is that of independent particles, without local fields or spin–orbit coupling. The free electrons' damping isn't calculated, but taken as 0.1 eV. The transitions between bands are smeared by 0.1 eV, and their lifetimes, which would smooth peaks and dips, are left out.", "A reflectance is a flat surface's at normal incidence, and the colour is that of its mirror reflection in daylight. They and ε are means over polarisations. The film is free-standing and has that mean ε, and the sunlight is AM1.5G. The sphere is far smaller than the wavelength, and a value for a range is a mean over photon energy.", "The lowest plasmon is taken as the first energy at which ε₁ rises through zero with an ε₂ under 2, or under 5 if that zero is sharp. The strongest peak of energy loss can lie far higher. Over 8 eV ε₁ often grazes zero, so the plasmon can be many eV wide, and another zero could have counted. Its energy hasn't been tested against measurement."], "structure": {"cell": {"a": 4.119, "b": 4.829, "c": 11.35}, "sites": [["Sr", "2a", 0, 0, 0], ["Sr", "2b", 0.5, 0, 0.275], ["Ge", "2a", 0, 0, 0.7045], ["Si", "2b", 0.5, 0, 0.5704]], "relaxed_in": "r²SCAN", "starting_structure": "a calculated one from the Open Quantum Materials Database"}, "values": {"unscreened_plasma_energy_of_free_electrons_eV": 2.34, "least_unscreened_plasma_energy_over_polarisations_eV": 1.44, "polarisation_of_plasmon_and_onset": "along a", "lowest_plasmon_eV": 11.94, "interband_onset_eV": null, "reflectance_percent": {"450 nm": 40, "550 nm": 42, "633 nm": 35, "650 nm": 34}, "permittivity_at_633_nm": {"ε1": 14, "ε2": 7.1}, "interband_ε2": {"0.5 eV": 11, "0.75 eV": 11, "1 eV": 11, "1.25 eV": 5.1, "1.5 eV": 5.1, "2 eV": 7.8, "3 eV": 13, "5 eV": 6.1}, "colour_CIELAB": {"L*": 70, "a*": -6, "b*": 0, "C*": 6}, "sunlight_absorbed_by_an_opaque_piece_percent": 63, "daylight_through_a_10_nm_film_percent": 32, "width_of_hyperbolic_range_eV": 0.0, "absorption_of_a_small_sphere_in_water_um2_per_um3": {"400 to 700 nm": 9.5, "700 to 1350 nm": 7.1}, "mean_interband_ε2_from_800_to_2500_nm": 8.7}, "ground_state": {"method": "r²SCAN", "program": "dft", "energy_above_hull_meV_per_atom": 6, "magnetic_order": "none"}, "notes_on_the_results": {"notes": ["The free electrons' plasma energy is 2.34 eV (3.0 along a, 2.3 along b and 1.4 along c). The plasmon is given for light polarised along a, where the crystal conducts best. That polarisation's ε₁ first rises through zero at 0.73 eV, but with an ε₂ of 15 that is too damped to count as a plasmon. The lowest zero that is sharp, or has little loss, is the plasmon at 11.94 eV.", "Up to 8 eV, the mean ε₂ of the transitions between bands has local peaks of 14 at 0.9 eV and 16 at 2.4 eV. For light polarised along a, the ε₂ of the transitions between bands is already over 1 at 0.3 eV, the lowest energy that is looked at, so no onset is given. A clear window, in which it stays under 1 just above the plasmon, is looked for only where the plasmon lies under 5 eV.", "At 633 nm, by axis, ε is 19 + 12i along a, 7.3 + 3.3i along b and 14 + 6.5i along c. Depending on the polarisation, it reflects 44% along a, 24% along b and 37% along c, a contrast of 20 points.", "Between 0.5 and 5 eV, a small sphere of it in water absorbs with its most prominent peak at 1.16 eV, where its cross-section for each volume is 9.5 μm² per μm³ and ε is −2.3 + 8.0i for the polarisation that absorbs most. By 5 eV that cross-section has risen further, to 86. The sphere's plasmon needs ε₁ near −3.5 and a small ε₂.", "From 2.77 eV to 4.59 eV, ε₁ is negative for one polarisation and positive for another, and that is the widest of several such stretches. But to count as hyperbolic it has to be larger in size than ε₂ in both, and no such range is 0.05 eV wide. Within that stretch it comes nearest at 3.32 eV, where ε is −4.9 + 13i along a, 9.5 + 11i along b and 2.4 + 15i along c."]}, "run_times": {"this_property": ["r²SCAN single point with independent-particle optics (4 atoms, 576 k-points, 288-point k-mesh for the optics, 62 bands, k·p interpolation between the k-points): 40 s on 4 vCPUs (AMD EPYC)."]}}